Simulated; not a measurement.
{"formula": "RuBi4", "space_group": "P4/nbm", "property": "optical response and colour of a metal", "method": {"name": "r²SCAN+rVV10", "program": "dft", "known_error": "In our tests on 21 metals, its reflectance near 633 nm missed the measured one by 4 percentage points in the median, but by 19 to 28 in copper, TiN and AuAl₂, and in an earlier test by 38 in VN."}, "notes": ["The spectrum is that of independent particles, without local fields or spin–orbit coupling. The free electrons' damping isn't calculated, but taken as 0.1 eV. The transitions between bands are smeared by 0.1 eV, and their lifetimes, which would smooth peaks and dips, are left out.", "A reflectance is a flat surface's at normal incidence, and the colour is that of its mirror reflection in daylight. They and ε are means over polarisations. The film is free-standing and has that mean ε, and the sunlight is AM1.5G. The sphere is far smaller than the wavelength, and a value for a range is a mean over photon energy.", "The lowest plasmon is taken as the first energy at which ε₁ rises through zero with an ε₂ under 2, or under 5 if that zero is sharp. The strongest peak of energy loss can lie far higher. Over 8 eV ε₁ often grazes zero, so the plasmon can be many eV wide, and another zero could have counted. Its energy hasn't been tested against measurement."], "values": {"unscreened_plasma_energy_of_free_electrons_eV": 3.56, "least_unscreened_plasma_energy_over_polarisations_eV": 3.05, "polarisation_of_plasmon_and_onset": "along c", "lowest_plasmon_eV": 16.17, "interband_onset_eV": null, "reflectance_percent": {"450 nm": 61, "550 nm": 56, "633 nm": 56, "650 nm": 56}, "permittivity_at_633_nm": {"ε1": 6.7, "ε2": 28}, "interband_ε2": {"0.5 eV": 78, "0.75 eV": 51, "1 eV": 37, "1.25 eV": 28, "1.5 eV": 24, "2 eV": 28, "3 eV": 25, "5 eV": 9.2}, "colour_CIELAB": {"L*": 80, "a*": 1, "b*": -4, "C*": 4}, "sunlight_absorbed_by_an_opaque_piece_percent": 40, "daylight_through_a_10_nm_film_percent": 15, "width_of_hyperbolic_range_eV": 0.0, "absorption_of_a_small_sphere_in_water_um2_per_um3": {"400 to 700 nm": 9.0, "700 to 1350 nm": 4.6}, "mean_interband_ε2_from_800_to_2500_nm": 41}, "structure": {"origin_choice": 2, "cell": {"a": 6.65, "c": 5.998}, "sites": [["Ru", "2a", 0.25, 0.25, 0], ["Bi", "8m", 0.0776, 0.9224, 0.2452]], "relaxed_in": "r²SCAN+rVV10", "starting_structure": "a calculated one, made by putting other elements into a structure from the Materials Project or the Crystallography Open Database and relaxing it with the learned potential PET-OMat"}, "ground_state": {"method": "r²SCAN+rVV10", "program": "dft", "energy_above_hull_meV_per_atom": 77, "magnetic_order": "none"}, "notes_on_the_results": {"notes": ["The free electrons' plasma energy is 3.56 eV (3.1 across c and 4.4 along c). The plasmon is given for light polarised along c, where the crystal conducts best. That polarisation's ε₁ first rises through zero at 1.50 eV, but with an ε₂ of 16 that is too damped to count as a plasmon. The lowest zero that is sharp, or has little loss, is the plasmon at 16.17 eV.", "Up to 8 eV, the mean ε₂ of the transitions between bands has a local peak of 30 at 2.6 eV. For light polarised along c, the ε₂ of the transitions between bands is already over 1 at 0.3 eV, the lowest energy that is looked at, so no onset is given. A clear window, in which it stays under 1 just above the plasmon, is looked for only where the plasmon lies under 5 eV.", "At 633 nm, depending on the polarisation, it reflects 58% across c and 52% along c, a contrast of 6 points.", "The absorption of a small sphere of it in water has no strong, clear peak between 0.5 and 5 eV, but rises to 46 μm² per μm³ by 5 eV. The sphere's plasmon needs ε₁ near −3.5 and a small ε₂.", "From 0.97 eV to 1.49 eV, ε₁ is negative for one polarisation and positive for another, and that is the widest of several such stretches. But to count as hyperbolic it has to be larger in size than ε₂ in both, and no such range is 0.05 eV wide. Within that stretch it comes nearest at 1.40 eV, where ε is 9.1 + 28i across c and −5.7 + 17i along c."]}, "run_times": {"this_property": ["r²SCAN+rVV10 single point with independent-particle optics (10 atoms, 250 k-points, 160 bands, k·p interpolation between the k-points): 1.8 min on 4 vCPUs (AMD EPYC)."]}}